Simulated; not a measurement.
{"formula": "Zr4TiZn3", "space_group": "P4/mmm", "property": "relaxed structure and formation energy", "method": {"name": "r²SCAN", "program": "dft", "known_error": "On alloys and other crystals with few anions or none in our tests, it missed measured formation enthalpies by 0.05 eV per atom and volumes by 1.5% on average. Its competing phases and elements may have used one too. Put on one zero, their energies agreed within 0.13 meV per atom in nine of ten, but about one magnetic run in fifty ended in another state."}, "notes": ["A learned potential took the relaxation's first steps, and DFT finished it. No distortion of lower symmetry was looked for, except any that an order of spins or orbitals brings, so the crystal may be unstable against one.", "The hull is built from a list of measured and predicted phases of these elements, in the same method. Most of those were relaxed by a learned potential and then loosely by DFT, which in a few left the potential's cell as it was.", "In our tests the cohesive energies of 22 transition metals missed by 0.4 eV per atom on average, and a compound carries its elements' errors in proportion.", "The states at the Fermi level are averaged over about 0.1 eV.", "A label such as Zr1 counts that element's sites, in the structure's order.", "The formation energy is relative to ω-Zr (lower in r²SCAN than its usual form), ω-Ti (lower in r²SCAN than its usual form) and hcp Zn.", "Our list of phases has no other structure of this formula, so none was compared."], "caution": "Some of these results are doubtful; see the notes after them.", "values": {"formation_energy_eV_per_atom": -0.227, "energy_above_hull_meV_per_atom": 15, "cohesive_energy_eV_per_atom": 4.21, "band_gap_eV": 0.0, "states_at_fermi_level_per_eV_per_atom": 0.65, "unenhanced_sommerfeld_coefficient_mJ_per_K2_per_mol_of_atoms": 1.53, "density_g_per_cm3": 6.65, "volume_Å3_per_atom": 19.02, "magnetic_order": "antiferromagnetic", "kind_of_order_is_decided_in_this_method": true, "net_moment_μB_per_formula_unit": 0.0, "dimensions_of_bonding": 3, "is_polar": false, "nearest_neighbours_Å": {"Zr–Zn": 2.89, "Zr–Ti": 2.97}, "neighbours": {"Zr1": "4 Zn at 2.89 Å, 4 Ti at 2.97 Å and 6 Zr (4 at 3.34, 1 at 3.35 and 1 at 3.60 Å)", "Zr2": "8 Zn (4 at 2.89 and 4 at 2.90 Å) and 6 Zr (1 at 3.32, 4 at 3.34 and 1 at 3.35 Å)", "Ti": "8 Zr at 2.97 Å and 4 Ti at 3.34 Å", "Zn1": "8 Zr at 2.89 Å [cube]", "Zn2": "8 Zr (4 at 2.89 and 4 at 2.90 Å) [cube]"}, "shortest_distances_of_other_pairs_Å": {"Zn–Zn": 3.34, "Ti–Zn": 3.47}, "lowest_mixture_of_other_formulas": [{"formula": "ZrZn", "space_group": "Pm-3m", "share_of_atoms": 0.75, "formation_energy_eV_per_atom": -0.322, "structure_is_from": "the Materials Project"}, {"formula": "Ti", "share_of_atoms": 0.125}, {"formula": "Zr", "share_of_atoms": 0.125}], "energy_above_that_mixture_meV_per_atom": 15}, "structure": {"cell": {"a": 3.342, "c": 13.624}, "sites": [["Zr", "2g", 0, 0, 0.1322], ["Zr", "2g", 0, 0, 0.378], ["Ti", "1c", 0.5, 0.5, 0], ["Zn", "1d", 0.5, 0.5, 0.5], ["Zn", "2h", 0.5, 0.5, 0.2548]], "relaxed_in": "r²SCAN", "before_relaxation": {"source": "a calculated one from the Alexandria database", "space_group": "P4/mmm", "cell": {"a": 3.283, "c": 14.207}, "sites": [["Zr", "2g", 0, 0, 0.1318], ["Zr", "2g", 0, 0, 0.3774], ["Ti", "1c", 0.5, 0.5, 0], ["Zn", "1d", 0.5, 0.5, 0.5], ["Zn", "2h", 0.5, 0.5, 0.2556]]}}, "notes_on_the_results": {"notes": ["Only some starts reach its moments, and DFT often gives such a metal moments that the real one lacks, so this one's may not be real."]}, "run_times": {"relaxation_and_ground_state": ["The learned potential PET-MAD, first guess at the structure, which DFT may not use (8 atoms): 11 s on 4 vCPUs (AMD EPYC).", "r²SCAN single point, 15 runs: from 6 s (8 atoms, 324 k-points, light settings) to 43 s (16 atoms, 144 k-points, spin-polarised, light settings) on 4 vCPUs (AMD EPYC), summing to 5.2 min.", "r²SCAN single point, 5 runs (spin-polarised): from 15 s (16 atoms, 144 k-points, light settings) to 27 s (16 atoms, 288 k-points) on 16 vCPUs (AMD EPYC), summing to 1.7 min.", "r²SCAN relaxation, 5 runs (spin-polarised): from 15 s (8 atoms, 256 k-points, 6 steps) to 23 s (16 atoms, 128 k-points, 5 steps) on 16 vCPUs (AMD EPYC), summing to 92 s.", "r²SCAN single point with band energies (16 atoms, 288 k-points, bands at 91 k-points, spin-polarised): 42 s on 16 vCPUs (AMD EPYC).", "Together these used 85 vCPU-minutes."]}}